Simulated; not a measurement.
{"formula": "LuCd", "space_group": "Pm-3m", "property": "surface energy and work function", "of": {"face": "(1 1 1)", "terminations": ["Cd, with Lu at 1.05 Å beneath it as cut", "Lu, with Cd at 1.05 Å beneath it as cut"]}, "method": {"name": "r²SCAN on a slab", "program": "dft", "known_error": "In our r²SCAN tests, work functions were 0.2 eV too low on average and up to 0.7 (37 faces of 16 crystals), and five elements' mean surface energies within 21% of measurement; compounds' are untested."}, "notes": ["The surface stress is rough: in our test on one face of a metal, it went from 0.8 to 1.9 N/m with the mesh and the thickness.", "The cut breaks 26.1 Lu–Cd (3.15 Å), 13.1 Cd–Cd (3.64 Å) and 13.1 Lu–Lu (3.64 Å) bonds per nm², for the two new faces together.", "The slab's two sides differ, so its energy and stress are their means, and any pair of numbers is in the order of the terminations.", "The slab is bare and stoichiometric. A learned potential (PET-OMat) chose its cut and starting positions, from which r²SCAN relaxed it, with its middle held. A reconstruction may have been missed, and no other thickness was tried."], "values": {"mean_surface_energy_J_per_m2": 1.33, "work_function_eV": [3.89, 2.73], "mean_tensile_surface_stress_averaged_over_directions_N_per_m": 0.8, "outer_atoms_move_out_from_slab_middle_A": [{"Cd": -0.2}, {"Lu": -0.15}]}, "structure": {"cell": {"a": 3.643}, "sites": [["Lu", "1a", 0, 0, 0], ["Cd", "1b", 0.5, 0.5, 0.5]], "relaxed_in": "r²SCAN", "starting_structure": "a calculated one from the Materials Project", "slab": {"atoms": 14, "thickness_A": 14.7, "surface_cell": {"a": 5.15, "b": 5.15, "gamma": 60.0}}}, "ground_state": {"method": "r²SCAN", "program": "dft", "energy_above_hull_meV_per_atom": 0, "magnetic_order": "none"}, "notes_on_the_results": {"notes": ["Another cut of this face gives 1.32 J/m²."]}, "run_times": {"this_property": ["The learned potential PET-OMat, first guess at the structure, which DFT may not use (2 atoms): 7 s on 4 vCPUs (Intel Xeon).", "The learned potential PET-OMat, screening and relaxations of candidate slabs, 3 runs (at most 112 atoms): from 30 s (1 face) to 39 s (7 faces) on 16 vCPUs (AMD EPYC), summing to 1.7 min.", "r²SCAN relaxation in a fixed cell, 3 runs (cell with vacuum): from 13 s (14 atoms, 49 k-points, 4 steps) to 66 s (28 atoms, 35 k-points, 6 steps) on 16 vCPUs (AMD EPYC), summing to 95 s.", "r²SCAN relaxation in a fixed cell (8 atoms, 100 k-points, cell with vacuum, 4 steps): 24 s on 4 vCPUs (AMD EPYC).", "r²SCAN single point, 2 runs (cell with vacuum): 16 s (12 atoms, 165 k-points) and 64 s (28 atoms, 77 k-points) on 16 vCPUs (AMD EPYC).", "r²SCAN single point, 6 runs: from 12 s (2 atoms, 4,050 k-points) to 84 s (4 atoms, 2,387 k-points) on 4 vCPUs (AMD EPYC), summing to 3.9 min.", "Together these used 91 vCPU-minutes.", "These runs were for 4 cuts of its faces together."]}}